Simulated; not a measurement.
{"series": "Ge on C's site in different crystals, at a charge of +2, as a scatterer of heat", "what_changes": "the host, in order of its own conductivity", "about": "These values are gathered from the members' own records, and the series may have further members that aren't given here. A pair of members is compared in the methods that have both. The methods disagree on it if two put it in opposite orders, each by more than any stated margin, and it's otherwise too close to tell if one is within that margin. Signs are counted likewise. A percentage is null where the mean size is within the margin. Agreement between methods doesn't show that they're right.", "quantities": [{"quantity": "the thermal resistivity that 1e20 defects per cm³ add at 300 K, in m K/kW", "methods_and_checks": ["Each value is from VASP's force constants in that method, our T-matrix for one defect, and phono3py's Boltzmann equation, with our own sum over the three lowest branches. HSE06 and PBEsol take part of their force constants from r²SCAN, so the three aren't independent. Scattering by free carriers is left out, and for dopants that give them the measured added resistivity is typically four times r²SCAN's. For other impurities r²SCAN's is typically off by a factor of 1.6, either way. Both missed our pass mark of 1.5. Defects nearly always lower the conductivity, so the tally of signs says little here."], "members": [{"member": "4H-SiC", "note": "It's rough in every method, for a reason that its own record gives. It's at 2b (0.3333, 0.6667, 0.4381).", "r²SCAN": 5.81, "HSE06": 11.3, "PBEsol": 9.84}, {"member": "3C-SiC", "note": "It's rough in r²SCAN, for a reason that its own record gives.", "r²SCAN": 3.82}]}, {"quantity": "the fall in the conductivity, as a mean over directions, at 300 K with 1e20 defects per cm³, in per cent", "methods_and_checks": ["Each value is from VASP's force constants in that method, our T-matrix for one defect, and phono3py's Boltzmann equation, with our own sum over the three lowest branches. HSE06 and PBEsol take part of their force constants from r²SCAN, so the three aren't independent. Scattering by free carriers is left out, and for dopants that give them the measured added resistivity is typically four times r²SCAN's. For other impurities r²SCAN's is typically off by a factor of 1.6, either way. Both missed our pass mark of 1.5. Defects nearly always lower the conductivity, so the tally of signs says little here."], "members": [{"member": "4H-SiC", "note": "It's rough in every method, for a reason that its own record gives. It's at 2b (0.3333, 0.6667, 0.4381).", "r²SCAN": 70.5, "HSE06": 83.7, "PBEsol": 80.3}, {"member": "3C-SiC", "note": "It's rough in r²SCAN, for a reason that its own record gives.", "r²SCAN": 64.6}]}, {"quantity": "the guest's mean stiffness against being moved alone, as a change in per cent from that of the atom that it replaces", "methods_and_checks": ["Each value is from VASP's force constants in that method, our T-matrix for one defect, and phono3py's Boltzmann equation, with our own sum over the three lowest branches. HSE06 and PBEsol take part of their force constants from r²SCAN, so the three aren't independent. Scattering by free carriers is left out, and for dopants that give them the measured added resistivity is typically four times r²SCAN's. For other impurities r²SCAN's is typically off by a factor of 1.6, either way. Both missed our pass mark of 1.5."], "members": [{"member": "4H-SiC", "note": "It's rough in every method, for a reason that its own record gives. It's at 2b (0.3333, 0.6667, 0.4381).", "r²SCAN": -24.0, "HSE06": -27.0, "PBEsol": -27.0}, {"member": "3C-SiC", "note": "It's rough in r²SCAN, for a reason that its own record gives.", "r²SCAN": -21.0}]}]}